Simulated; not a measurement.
{"formula": "CoNi6Pt5", "space_group": "Immm", "property": "magnetic ground state among collinear orders", "method": {"name": "r²SCAN", "program": "dft", "known_error": "On metals of V to Ni other than oxides and halides in our tests, it told rightly whether a magnet has a net moment or is an antiferromagnet in 82 of 96, made strong magnets' net moments 14% too large on average, and gave moments to 13 of 22 that have no magnetic order. Its competing phases and elements may have used any of our builds. Put on one zero, their energies agreed within 0.13 meV per atom in nine of ten, but about one magnetic run in fifty ended in another state."}, "notes": ["The moments are spins alone, and a site's is that within a sphere whose radius is about 0.4 of its atom's shortest bond.", "A label such as Ni1 counts that element's sites, in the structure's order.", "The values with spin–orbit coupling rest on a further run, with no atom moved and the spins started along c. All the others leave it out.", "Moments that are too large can reverse the polarisation's sign, as they do in iron.", "r²SCAN puts the magnetic metals Cr, Fe and Co too low in energy beside many of their compounds, so one that has been made can seem unstable, most of all where that element is among its competing phases.", "In our tests r²SCAN made most magnetic metals' net moments too large, a few by over half. A weak moment can be several times too large, and even a large one may not be real."], "caution": "Some of these results are doubtful; see the notes after them.", "values": {"magnetic_order": "ferromagnetic", "kind_of_order_is_decided_in_this_method": true, "net_moment_μB_per_formula_unit": 8.98, "magnetisation_T": 0.68, "site_moments_μB": {"Co": 2.15, "Ni1": 0.95, "Ni2": 0.93, "Pt1": 0.34, "Pt2": 0.34, "Pt3": 0.38}, "spin_polarisation_at_fermi_level_percent": -68, "with_spin_orbit": {"sizes_of_spin_moments_μB": {"Co": 2.14, "Ni": 0.91, "Pt": 0.35}, "net_spin_moment_μB_per_formula_unit": 8.8}, "without_it_on_the_same_k_points": {"sizes_of_spin_moments_μB": {"Co": 2.16, "Ni": 0.94, "Pt": 0.37}, "net_spin_moment_μB_per_formula_unit": 9.04}, "list_of_orders": [{"order": "parallel spins", "energy_meV_per_magnetic_atom": 0}, {"order": "spins opposed in none of the Co–Ni2 pairs at 2.57 Å, none of the Co–Ni1 pairs at 2.59 Å, all of the Ni2–Ni2 pairs at 2.70 Å and all of the Ni1–Ni2 pairs at 3.79 Å", "energy_meV_per_magnetic_atom": 50}, {"order": "Co opposed to Ni (spins opposed in all of the Co–Ni2 pairs at 2.57 Å, all of the Co–Ni1 pairs at 2.59 Å, none of the Ni2–Ni2 pairs at 2.70 Å and none of the Ni1–Ni2 pairs at 3.79 Å)", "energy_meV_per_magnetic_atom": 86}]}, "structure": {"cell": {"a": 3.761, "b": 7.208, "c": 11.299}, "sites": [["Co", "2a", 0, 0, 0], ["Ni", "4h", 0, 0.254, 0.5], ["Ni", "8l", 0, 0.2472, 0.1643], ["Pt", "2d", 0.5, 0, 0.5], ["Pt", "4i", 0, 0, 0.3322], ["Pt", "4j", 0.5, 0, 0.1594]], "relaxed_in": "r²SCAN", "starting_structure": "a calculated one from the Alexandria database"}, "ground_state": {"method": "r²SCAN", "program": "dft", "energy_above_hull_meV_per_atom": 17}, "notes_on_the_results": {"notes": ["By their coarse meshes of k-points, the list's energies can be several meV off.", "The polarisation is averaged over about 0.1 eV, and is negative since it favours the minority spin.", "This is the lowest state found from 15 collinear starts. The list's distances and energies, per Co or Ni atom, are from rougher runs with fewer k-points, on the structure relaxed from parallel spins. With the two compared states relaxed and with the full k-points, the best other state lies 47 meV per Co or Ni atom higher. The list leaves out further states, from +90 up."]}}